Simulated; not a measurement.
{"formula": "Ni10GaB3", "space_group": "Fm-3m", "property": "Bader charges", "method": {"name": "r²SCAN, with Bader's analysis of the density", "program": "our DFT code", "known_error": "In our tests on over 100 crystals, our DFT code's and VASP's mean charges of an element differed by 0.01 e in the median, and by about 0.3 e at most, in perchlorates, where our DFT code's match a calculation with all the electrons."}, "notes": ["Sites are numbered by element in the order of the structure's list, and are given only where an element's atoms differ by 0.05 e or more.", "A Bader charge is not an oxidation state: in a salt it's usually smaller, and in an alloy it also counts how the atoms share the space.", "Our own script averages the atoms' charges, and gives any maximum of the density on a bond between two like atoms of a non-metal or metalloid to those atoms.", "Electrons between the atoms, as in an electride, count as an atom's unless the density has a maximum there."], "values": {"mean_charges_e": {"Ni": 0.04, "Ga": 0.53, "B": -0.31}, "charges_of_unlike_sites_e": {"Ni1": -0.01, "Ni2": 0.07}, "mean_basin_volumes_Å3": {"Ni": 10.5, "Ga": 11.8, "B": 7.1}}, "structure": {"cell": {"a": 10.332}, "sites": [["Ni", "32f", 0.3822, 0.3822, 0.3822], ["Ni", "48h", 0, 0.1669, 0.1669], ["Ga", "8c", 0.25, 0.25, 0.25], ["B", "24e", 0.273, 0, 0]], "relaxed_in": "r²SCAN", "starting_structure": "a calculated one from the Alexandria database"}, "ground_state": {"method": "r²SCAN", "program": "our DFT code", "energy_above_hull_meV_per_atom": 30, "magnetic_order": "none"}, "run_times": {"this_property": ["Our DFT code, r²SCAN single point with Bader charges (28 atoms, 7×7×7 k-mesh): 2.1 min on 4 vCPUs (Intel Xeon)."]}}